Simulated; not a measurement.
{"formula": "Rb3Cu2MgBr9", "space_group": "P-3m1", "property": "refractive index and optical absorption", "method": {"name": "r²SCAN+rVV10 by independent particles, moved to HSE06's gap, without excitons, local fields, phonons or spin–orbit coupling", "program": "dft", "known_error": "Our tests don't cover a spectrum that fails its checks."}, "notes": ["In a magnet one shift for all transitions is crude, and those within an ion's own shell, which colour many such crystals, are missing. Its magnetic order, with its orbitals, has less symmetry than the given structure, and so adds to any difference between polarisations. Domains, or warmth, would average that part out.", "The remaining notes are on the crystal's structure and ground state.", "Without a U, the gap in r²SCAN+rVV10 of a compound with moments on an open d shell can be several times too narrow.", "r²SCAN+rVV10 can choose the wrong magnetic order, or give one to a crystal that really has none."], "caution": "Some of these results are doubtful; see the notes after them.", "values": {"refractive_index_at_589_nm": null, "onset_of_direct_absorption_at_1_per_μm_eV": null}, "structure": {"cell": {"a": 7.322, "c": 8.982}, "sites": [["Rb", "1a", 0, 0, 0], ["Rb", "2d", "1/3", "2/3", 0.3359], ["Cu", "2d", "1/3", "2/3", 0.84], ["Mg", "1b", 0, 0, 0.5], ["Br", "3e", 0.5, 0, 0], ["Br", "6i", 0.1691, 0.8309, 0.672]], "relaxed_in": "r²SCAN+rVV10", "starting_structure": "a calculated one from the Alexandria database"}, "ground_state": {"method": "r²SCAN+rVV10", "program": "dft", "energy_above_hull_meV_per_atom": 43, "magnetic_order": "antiferromagnetic"}, "notes_on_the_results": {"notes": ["The unshifted direct gap is under 0.15 eV. The dipoles grow as one over that gap, and a shift doesn't shrink them, so the absorption near the edge can be far too high. So none of the figures in these notes is given as a value.", "Optical spectrum by independent particles, in the DFT code with r²SCAN+rVV10, without excitons, local fields, phonons or spin–orbit coupling. Every transition is moved up by 0.07 eV, which makes the least direct gap 0.17 eV, as in HSE06. That is also its band gap, to within 0.02 eV.", "The transition across r²SCAN+rVV10's least direct gap is weak: its Kane energy 2|p|²/m is 0.06 eV, as a mean over polarisations (0.09 across c and 0.00 along c). No transition at that point up to 3.0 eV higher has a mean Kane energy of 1 eV.", "Averaged over polarisations, absorption reaches 1 per μm (10⁴ cm⁻¹) at 0.23 eV, which is 0.08 eV above the band gap of 0.15 eV, and 10 per μm at 0.45 eV. At 589 nm (2.10 eV) it is 10 per μm.", "Some polarisation reaches 1 per μm at 0.21 eV, and at 0.36 eV all of them do, a spread of 0.14 eV. By axis, it is first reached at 0.24 eV across c and 0.23 eV along c.", "Up to 7 eV, the mean ε₂, smoothed by 0.1 eV, has a peak of 23 at 0.6 eV.", "With the ions held, the mean permittivity is 19.91 in the static limit, for a long-wave index of 4.46 and a birefringence of 1.378. At 589 nm the mean refractive index is 1.38 (1.33 across c and 1.48 along c), with a birefringence of 0.211. That photon's energy lies above the direct gap, so the index there is the real part of a complex one, and can change fast with the wavelength. The mean index rises by 0.2631 from 656 to 486 nm, for an Abbe number of 1.4, which doesn't count, since the crystal absorbs at or near those wavelengths.", "Sunlight (AM1.5G) offers 69.0 mA/cm² above the band gap of 0.15 eV, of which a film 500 nm thick on a mirror, with no reflection at its front, absorbs 66.6. With only the radiative loss of a perfect absorber with that gap, the film's efficiency would be 0.6%.", "The order of its spins splits polarisations that the given structure makes alike, so the spread of the onsets is unsure, and the birefringence may owe something to that order.", "The remaining notes are on the crystal's structure and ground state.", "In its magnetic order, a distortion strains the crystal by up to 1.0% and shifts atoms by up to 0.05 Å, which is averaged out in the structure that is given."]}, "run_times": {"this_property": ["HSE06 single point with band energies, 3 runs (30 atoms, 12 k-points, spin-polarised): from 1.7 min to 2.3 min (both of those: bands at 7 k-points) on 32 vCPUs (Intel Xeon), summing to 5.7 min.", "PBEsol+U single point (30 atoms, 4 k-points, spin-polarised): 33 s on 4 vCPUs (Intel Xeon).", "HSE06 single point (30 atoms, 12 k-points, spin-polarised): 1.8 min on 32 vCPUs (Intel Xeon).", "r²SCAN+rVV10 single point with independent-particle optics (30 atoms, 144 k-points, 286 bands, k·p interpolation between the k-points, spin-polarised): 12 min on 16 vCPUs (Intel Xeon).", "r²SCAN+rVV10 single point with independent-particle optics (30 atoms, 144 k-points, 1 k-point for the optics, 38 empty bands, spin-polarised): 75 s on 16 vCPUs (AMD EPYC).", "Together these used 7.5 vCPU-hours."]}}